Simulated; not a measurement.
{"formula": "SrGeO3", "space_group": "Pm-3m", "property": "the elastic constants, and the bulk, shear and Young's moduli, in HSE06+D3", "method": {"name": "small strains in HSE06, starting from the crystal as relaxed in HSE06+D3", "program": "dft", "run_in": "HSE06+D3", "as_run": ["The DFT code strained the relaxed crystal in HSE06+D3. Its stresses are corrected for a coarse k-mesh by runs of r²SCAN+rVV10."], "in_general": "The crystal is relaxed in HSE06, with D3 dispersion if its ground state is in HSE06+D3 or has layers, chains or molecules, and strained slightly along each independent direction, in its magnetic order. Each cell's atoms are relaxed on a coarse k-mesh, and r²SCAN's change of stress on a fine one corrects for that, except in magnetic, correlated or nearly gapless insulators. The moduli are Hill's means at 0 K. The DFT code relaxes the crystal and each strained cell's atoms, and gives the stresses. Our own scripts combine them and fit the constants."}, "notes": ["The DFT code strained the relaxed crystal in HSE06+D3. Its stresses are corrected for a coarse k-mesh by runs of r²SCAN+rVV10."], "values": {"bulk_modulus_in_HSE06+D3_in_GPa": 207, "shear_modulus_in_HSE06+D3_in_GPa": 146, "Young's_modulus_in_HSE06+D3_in_GPa": 355}, "structure": {"cell": {"a": 3.765}, "sites": [["Sr", "1a", 0, 0, 0], ["Ge", "1b", 0.5, 0.5, 0.5], ["O", "3c", 0, 0.5, 0.5]], "relaxed_in": "HSE06+D3", "starting_structure": "a measured one from the Crystallography Open Database"}, "notes_on_the_results": {"notes": ["Elastic constants in GPa (atoms relaxed under strains of about 1%): C₁₁ = 362, C₁₂ = 130, C₄₄ = 170.", "A polycrystal, by Hill's mean: bulk modulus 207 GPa, shear modulus 146 GPa, Young's modulus 355 GPa, Poisson's ratio 0.21.", "Held at the hybrid's lattice and not its own, and with its atoms relaxed, r²SCAN+rVV10 gives a bulk modulus of 220 GPa and a shear modulus of 150 GPa."]}, "run_times": {"this_calculation": ["r²SCAN+rVV10 relaxation in a fixed cell for the elastic constants, 3 runs (5 atoms, 500 k-points, 1 step): 5 to 6 s each on 4 vCPUs (AMD EPYC), summing to 17 s.", "HSE06+D3 relaxation in a fixed cell for the elastic constants, 2 runs (5 atoms, 5×5×5 k-mesh, 1 step): 4 to 5 s each on 16 vCPUs (AMD EPYC).", "r²SCAN+rVV10 single point for the elastic constants, 4 runs (5 atoms): from 4 s (5×5×5 k-mesh) to 6 s (500 k-points) on 4 vCPUs (AMD EPYC), summing to 21 s.", "Together these used 4.9 vCPU-minutes."]}}